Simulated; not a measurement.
{"series": "the passivants of one O vacancy (at O194, a vacancy of O) in a stack of amorphous Al₂O₃ on amorphous InGaZnO₄, by the passivant", "what_changes": "the passivant", "about": "These values are gathered from the members' own records, and the series may have further members that aren't given here. A pair of members is compared in the methods that have both. The methods disagree on it if two put it in opposite orders, each by more than any stated margin, and it's otherwise too close to tell if one is within that margin. Signs are counted likewise. A percentage is null where the mean size is within the margin. Agreement between methods doesn't show that they're right.", "quantities": [{"quantity": "the binding energy against the free atoms or radicals, in eV, with the Fermi level at mid-gap in amorphous InGaZnO₄", "methods_and_checks": ["Plane-wave PAW DFT, with waves that fade out about a cutoff of 510 eV and end at 561, the one k-point (¼, ¼, ¼) and 0.01 eV of Gaussian smearing. The meta-GGA r²SCAN and the screened hybrid HSE06 each relaxed all the atoms, at a fixed lattice. The learned potential PET-MAD proposed the forms. Each defect is in its lowest held charge, and a group such as OH is whole unless a note says otherwise. A layer's band edges are calculated apart, in the same functional on a k-mesh, and lined up by the potential at its inner atoms. They are the bulk material's, and lack a thin layer's confinement, though a monolayer's are those of the lone sheet. A crystal's have r²SCAN's shift from spin–orbit coupling, which nothing else has, and a glass's lie in the tails of its bands. Against 10 measured activation energies of H₂'s reaction with dangling bonds and of the H's loss, with zero-point terms, HSE06 was 0.35 eV off on average (16% of their size). That missed our marks, but beat predicting no change between like cases. The others' mean misses were: HISS 0.36 eV (17%), r²SCAN 0.39 eV (18%). At the Si and Ge of a channel, its barriers counted from H₂ in the gas were on average 0.33 eV too low (21%), and its energies to free an H atom 0.48 eV too high (18%). Some of the measured barriers count from H₂ dissolved in the oxide, which could move that first error by 0.1 eV (6%) either way. Those are all in Si, SiGe, SiC or SiO₂, and no other material's, passivant's or step's energy was checked. r²SCAN's anharmonic X–H stretches were on average 2.6% from 12 measured ones, some of them on free surfaces. That failed our check, as it did no better between like cases than predicting no change. Against 10 measured levels of dangling bonds at Si and SiC under SiO₂, HSE06 was 0.58 eV off on average (28% of the gap). That failed our check, as it did no better between like cases than predicting no change. On Si its +1/0 levels were on average 0.31 eV too low (28%), and its 0/−1 levels 0.13 eV too high (12%). On SiC those of a C adatom over a second-layer C, which may not be the measured centre, were 2.01 eV too high (62%). Against 46 measured levels of main-group defects in bulk crystals, placed in the middle of such stacks' channels, HSE06 gave a value for 43, and was 0.13 eV off on average (7% of the gap). That missed our marks, but beat predicting no change between like cases. Against 24 measured levels of transition metals placed likewise, HSE06 was 0.18 eV off on average (13% of the gap). That passed our check. Against 9 measured levels in insulators, which are less surely assigned, HSE06 gave a value for 7, and was 0.54 eV off on average (8% of the insulator's calculated gap), mostly too low. That missed our marks, but beat predicting no change between like cases. Against 36 measured valence offsets at insulators, HSE06 was 0.73 eV off on average (36% of their size), mostly too low. That missed our marks, but beat predicting no change between like cases. HSE06's isotropic hyperfine couplings were a median of 22% from 9 measured ones. That missed our marks, but beat predicting no change between like cases. For amorphous Al₂O₃ on amorphous InGaZnO₄, the HSE06 barrier for holes from amorphous InGaZnO₄ into amorphous Al₂O₃, as a mean over its interfaces, is 1.21 eV (127%) under one laboratory's measurement, and has the opposite sign, so which side's band edge is the higher is probably wrong here."], "members": [{"member": "2 F", "note": "At mid-gap HSE06 has the charge +2 when bare, and 0 with the passivant. Bare: In r²SCAN charge +2 lies 1.99 eV lower, by its relaxation alone, once the defect has moved to a site nearby, which isn't counted here.", "HSE06": 6.84, "HISS": 6.91, "r²SCAN": 8.22}, {"member": "2 H", "note": "At mid-gap HSE06 has the charge +2 when bare, and +4 with the passivant. In HSE06's charge +4 the passivant has left the vacancy's neighbours, and bonds only to O222 and O256. That charge's energies and levels are those of the open vacancy with the passivant beside it. Bare: In r²SCAN charge +2 lies 1.83 eV lower, by its relaxation alone, once the defect has moved to a site nearby, which isn't counted here. With the passivant: In HSE06 these atoms have left their sites in the clean stack, by up to 1.6 Å: in charge +4, Zn46. The energies and levels of such a charge include that rearrangement. With the passivant: In charge +2 the atoms ended in different forms in HSE06 and r²SCAN, so part of their difference is one of structure. With the passivant: In HSE06 the far atoms' potential fits the model of charge +4 poorly, so its correction is less sure.", "HSE06": 6.84, "HISS": 7.15, "r²SCAN": 6.17}, {"member": "F", "note": "At mid-gap HSE06 has the charge +2 when bare, and +1 with the passivant. Bare: In r²SCAN charge +2 lies 1.99 eV lower, by its relaxation alone, once the defect has moved to a site nearby, which isn't counted here.", "HSE06": 4.21, "HISS": 4.38, "r²SCAN": 4.86}, {"member": "H", "note": "At mid-gap HSE06 has the charge +2 when bare, and +3 with the passivant. In HSE06's charge +3 the passivant has left the vacancy's neighbours, and bonds only to O236 and O73. The vacancy has itself moved or spread, so that charge's energies and levels include a rearrangement, which the bare defect's may lack. Bare: In r²SCAN charge +2 lies 1.99 eV lower, by its relaxation alone, once the defect has moved to a site nearby, which isn't counted here. With the passivant: In HSE06 these atoms have left their sites in the clean stack, by up to 1.6 Å: in charge +3, O73. The energies and levels of such a charge include that rearrangement.", "HSE06": 3.74, "HISS": 3.84, "r²SCAN": 3.45}, {"member": "N", "note": "At mid-gap HSE06 has the charge +2 when bare, and +4 with the passivant. In HSE06's charge +5 the passivant has left the vacancy's neighbours, and bonds only to O135 and O73. That charge's energies and levels are those of the open vacancy with the passivant beside it. In HSE06's charge +4 the passivant has left the vacancy's neighbours, and bonds only to O135 and O73. That charge's energies and levels are those of the open vacancy with the passivant beside it. Bare: In r²SCAN charge +2 lies 1.83 eV lower, by its relaxation alone, once the defect has moved to a site nearby, which isn't counted here. With the passivant: In HSE06 these atoms have left their sites in the clean stack, by up to 2.5 Å: in charge +5 and +4, Zn46 and Al181. The energies and levels of such a charge include that rearrangement. With the passivant: In HSE06's charge +5 and +3 the stack has rebonded well beyond the defect, and an atom over 5 Å away has moved by over 1 Å. Its energy and levels include that rearrangement. With the passivant: In HSE06 the far atoms' potential fits the model of charge +5 and +4 poorly, so its correction is less sure.", "HSE06": 2.47, "HISS": 2.37, "r²SCAN": 2.62}], "agreement": {"margin": 0.05, "all methods": {"on_each_member's_sign": {"agree": 5, "disagree": 0}, "on_each_pair's_order": {"agree": 9, "disagree": 1}}, "HISS against HSE06": {"on_each_member's_sign": {"agree": 5, "disagree": 0}, "on_each_pair's_order": {"agree": 9, "disagree": 0, "too_close_to_tell": 1}, "mean_difference": 0.11, "mean_absolute_difference_as_percent_of_the_mean_size": 3.1, "mean_absolute_difference_in_changes_between_members_as_percent_of_their_mean_size": 7.8}, "r²SCAN against HSE06": {"on_each_member's_sign": {"agree": 5, "disagree": 0}, "on_each_pair's_order": {"agree": 9, "disagree": 0, "too_close_to_tell": 1}, "mean_difference": 0.244, "mean_absolute_difference_as_percent_of_the_mean_size": 13.0, "mean_absolute_difference_in_changes_between_members_as_percent_of_their_mean_size": 42.6}}}, {"quantity": "the energy that passivation takes up, in eV, with atoms exchanged with their elements and the Fermi level at mid-gap in amorphous InGaZnO₄", "methods_and_checks": ["Plane-wave PAW DFT, with waves that fade out about a cutoff of 510 eV and end at 561, the one k-point (¼, ¼, ¼) and 0.01 eV of Gaussian smearing. The meta-GGA r²SCAN and the screened hybrid HSE06 each relaxed all the atoms, at a fixed lattice. The learned potential PET-MAD proposed the forms. Each defect is in its lowest held charge, and a group such as OH is whole unless a note says otherwise. A layer's band edges are calculated apart, in the same functional on a k-mesh, and lined up by the potential at its inner atoms. They are the bulk material's, and lack a thin layer's confinement, though a monolayer's are those of the lone sheet. A crystal's have r²SCAN's shift from spin–orbit coupling, which nothing else has, and a glass's lie in the tails of its bands. Against 10 measured activation energies of H₂'s reaction with dangling bonds and of the H's loss, with zero-point terms, HSE06 was 0.35 eV off on average (16% of their size). That missed our marks, but beat predicting no change between like cases. The others' mean misses were: HISS 0.36 eV (17%), r²SCAN 0.39 eV (18%). At the Si and Ge of a channel, its barriers counted from H₂ in the gas were on average 0.33 eV too low (21%), and its energies to free an H atom 0.48 eV too high (18%). Some of the measured barriers count from H₂ dissolved in the oxide, which could move that first error by 0.1 eV (6%) either way. Those are all in Si, SiGe, SiC or SiO₂, and no other material's, passivant's or step's energy was checked. r²SCAN's anharmonic X–H stretches were on average 2.6% from 12 measured ones, some of them on free surfaces. That failed our check, as it did no better between like cases than predicting no change. Against 10 measured levels of dangling bonds at Si and SiC under SiO₂, HSE06 was 0.58 eV off on average (28% of the gap). That failed our check, as it did no better between like cases than predicting no change. On Si its +1/0 levels were on average 0.31 eV too low (28%), and its 0/−1 levels 0.13 eV too high (12%). On SiC those of a C adatom over a second-layer C, which may not be the measured centre, were 2.01 eV too high (62%). Against 46 measured levels of main-group defects in bulk crystals, placed in the middle of such stacks' channels, HSE06 gave a value for 43, and was 0.13 eV off on average (7% of the gap). That missed our marks, but beat predicting no change between like cases. Against 24 measured levels of transition metals placed likewise, HSE06 was 0.18 eV off on average (13% of the gap). That passed our check. Against 9 measured levels in insulators, which are less surely assigned, HSE06 gave a value for 7, and was 0.54 eV off on average (8% of the insulator's calculated gap), mostly too low. That missed our marks, but beat predicting no change between like cases. Against 36 measured valence offsets at insulators, HSE06 was 0.73 eV off on average (36% of their size), mostly too low. That missed our marks, but beat predicting no change between like cases. HSE06's isotropic hyperfine couplings were a median of 22% from 9 measured ones. That missed our marks, but beat predicting no change between like cases. For amorphous Al₂O₃ on amorphous InGaZnO₄, the HSE06 barrier for holes from amorphous InGaZnO₄ into amorphous Al₂O₃, as a mean over its interfaces, is 1.21 eV (127%) under one laboratory's measurement, and has the opposite sign, so which side's band edge is the higher is probably wrong here."], "members": [{"member": "2 F", "note": "At mid-gap HSE06 has the charge +2 when bare, and 0 with the passivant. Bare: In r²SCAN charge +2 lies 1.99 eV lower, by its relaxation alone, once the defect has moved to a site nearby, which isn't counted here.", "HSE06": -5.29, "HISS": -5.61, "r²SCAN": -6.51}, {"member": "2 H", "note": "At mid-gap HSE06 has the charge +2 when bare, and +4 with the passivant. In HSE06's charge +4 the passivant has left the vacancy's neighbours, and bonds only to O222 and O256. That charge's energies and levels are those of the open vacancy with the passivant beside it. Bare: In r²SCAN charge +2 lies 1.83 eV lower, by its relaxation alone, once the defect has moved to a site nearby, which isn't counted here. With the passivant: In HSE06 these atoms have left their sites in the clean stack, by up to 1.6 Å: in charge +4, Zn46. The energies and levels of such a charge include that rearrangement. With the passivant: In charge +2 the atoms ended in different forms in HSE06 and r²SCAN, so part of their difference is one of structure. With the passivant: In HSE06 the far atoms' potential fits the model of charge +4 poorly, so its correction is less sure.", "HSE06": -2.31, "HISS": -2.63, "r²SCAN": -1.5}, {"member": "F", "note": "At mid-gap HSE06 has the charge +2 when bare, and +1 with the passivant. Bare: In r²SCAN charge +2 lies 1.99 eV lower, by its relaxation alone, once the defect has moved to a site nearby, which isn't counted here.", "HSE06": -3.43, "HISS": -3.73, "r²SCAN": -4.01}, {"member": "H", "note": "At mid-gap HSE06 has the charge +2 when bare, and +3 with the passivant. In HSE06's charge +3 the passivant has left the vacancy's neighbours, and bonds only to O236 and O73. The vacancy has itself moved or spread, so that charge's energies and levels include a rearrangement, which the bare defect's may lack. Bare: In r²SCAN charge +2 lies 1.99 eV lower, by its relaxation alone, once the defect has moved to a site nearby, which isn't counted here. With the passivant: In HSE06 these atoms have left their sites in the clean stack, by up to 1.6 Å: in charge +3, O73. The energies and levels of such a charge include that rearrangement.", "HSE06": -1.48, "HISS": -1.58}, {"member": "N", "note": "At mid-gap HSE06 has the charge +2 when bare, and +4 with the passivant. In HSE06's charge +5 the passivant has left the vacancy's neighbours, and bonds only to O135 and O73. That charge's energies and levels are those of the open vacancy with the passivant beside it. In HSE06's charge +4 the passivant has left the vacancy's neighbours, and bonds only to O135 and O73. That charge's energies and levels are those of the open vacancy with the passivant beside it. Bare: In r²SCAN charge +2 lies 1.83 eV lower, by its relaxation alone, once the defect has moved to a site nearby, which isn't counted here. With the passivant: In HSE06 these atoms have left their sites in the clean stack, by up to 2.5 Å: in charge +5 and +4, Zn46 and Al181. The energies and levels of such a charge include that rearrangement. With the passivant: In HSE06's charge +5 and +3 the stack has rebonded well beyond the defect, and an atom over 5 Å away has moved by over 1 Å. Its energy and levels include that rearrangement. With the passivant: In HSE06 the far atoms' potential fits the model of charge +5 and +4 poorly, so its correction is less sure.", "HSE06": 2.43, "HISS": 2.32, "r²SCAN": 2.16}]}]}